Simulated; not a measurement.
{"formula": "HfPdAg", "space_group": "P4/nmm", "property": "plasma frequency and Fermi velocity", "method": {"name": "r²SCAN", "program": "The DFT code and BoltzTraP2 26.3.1", "known_error": "In our tests on 28 metals, its plasma frequencies missed the measured ones by 13% in the median and were mostly too high, most of all in the magnets Fe and FeSn, at 1.7 and 2.6 times the measured."}, "notes": ["BoltzTraP2 interpolated the bands from 192 irreducible k-points. The sums over the Fermi surface are at 300 K, without spin–orbit coupling. The plasma frequency is Drude's, unscreened. All electrons are taken to have one mean free path λ, which isn't calculated. Correlations that make electrons heavier are left out."], "values": {"plasma_frequency_eV": 4.13, "rms_fermi_velocity_1e5_m_per_s": 6.23, "resistivity_times_mean_free_path_1e-16_ohm_m2": 18.3, "lowest_plasma_frequency_eV": 3.41, "highest_plasma_frequency_eV": 4.45, "resistivity_times_mean_free_path_along_best_axis_1e-16_ohm_m2": 15.5, "resistivity_times_mean_free_path_along_worst_axis_1e-16_ohm_m2": 28.8}, "structure": {"origin_choice": 2, "cell": {"a": 3.486, "c": 8.716}, "sites": [["Hf", "2c", 0.25, 0.25, 0.2324], ["Pd", "2c", 0.25, 0.25, 0.9092], ["Ag", "2c", 0.25, 0.25, 0.5806]], "relaxed_in": "r²SCAN", "starting_structure": "a calculated one from the Open Quantum Materials Database"}, "ground_state": {"method": "r²SCAN", "program": "dft", "energy_above_hull_meV_per_atom": 0, "magnetic_order": "none"}, "notes_on_the_results": {"notes": ["The plasma frequency is 4.45 eV in the ab plane and 3.41 along c, with a root mean square of 4.13. On their own k-mesh, these sums have 0.30 states per eV and atom at the Fermi level.", "The resistivity times λ is 15.5 × 10⁻¹⁶ Ω m² in the ab plane and 28.8 along c, with a harmonic mean of 18.3."]}, "run_times": {"this_property": ["r²SCAN single point with band energies, 3 runs (6 atoms, 384 k-points): from 13 s (bands at 192 k-points) to 33 s (bands at 320 k-points) on 4 vCPUs (AMD EPYC), summing to 64 s.", "BoltzTraP2, band interpolation and Boltzmann transport, 2 runs (6 atoms, 3 bands): 4 s (84 irreducible k-points) and 5 s (192 irreducible k-points) on 4 vCPUs (AMD EPYC).", "Together these used 4.9 vCPU-minutes."]}}